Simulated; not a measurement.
{"formula": "In", "space_group": "I4/mmm", "property": "relaxed structure and ground state", "method": {"name": "r²SCAN", "program": "dft", "in_general": "The crystal is relaxed with density functional theory in a plane-wave PAW code, using r²SCAN, a meta-GGA functional, with spin. DFT starts from a learned potential's guess (PET-MAD or PET-OMat) where that lies near the starting structure, and from the starting structure too where the guess goes far. A few collinear magnetic orders are tried wherever a moment survives, and the relaxation keeps the starting symmetry unless such an order lowers it. All this is at 0 K, for perfectly ordered crystals, without zero-point energy, spin–orbit coupling, a Hubbard U or long-range dispersion forces."}, "structure": {"cell": {"a": 3.286, "c": 4.871}, "sites": [["In", "2a", 0, 0, 0]], "relaxed_in": "r²SCAN", "starting_structure": "a measured one from the Crystallography Open Database", "before_relaxation": {"space_group": "I4/mmm", "cell": {"a": 3.251, "c": 4.947}, "sites": [["In", "2a", 0, 0, 0]]}}, "values": {"volume_Å3_per_atom": 26.3, "density_g_per_cm3": 7.25, "formation_energy_eV_per_atom": 0.0, "cohesive_energy_eV_per_atom": 2.4, "band_gap_eV": 0.0, "magnetic_order": "none"}, "measured": ["Measured at an unlisted temperature: a = 3.251 Å and c = 4.947 Å (Moshopoulou et al., Acta Crystallographica B, 2006; COD 2100456). The relaxed volume is 0.6% larger."], "notes_on_the_results": {"notes": ["Relaxed In: space group I4/mmm, 1 atom in the primitive cell, 26.30 Å³ per atom, 7.25 g/cm³", "Neighbours: In has 12 In (4 at 3.29 and 8 at 3.37 Å) [cuboctahedron].", "Formation energy: 0.000 eV per atom, from tetragonal In (space group I4/mmm).", "Magnetism: no moments survive from a start with parallel spins.", "Band gap (r²SCAN): none, so it is a metal. The density of states at the Fermi level, averaged over about 0.1 eV, is 0.41 per eV per atom."]}, "run_times": {"this_calculation": ["r²SCAN single point (1 atom, 7×7×7 k-mesh, spin-polarised): 2 s on 4 vCPUs (AMD EPYC).", "r²SCAN relaxation, 3 runs (1 atom): from 14 s (15×15×15 k-mesh, 8 steps) to 54 s (3,456 k-points, 30 steps) on 4 vCPUs (AMD EPYC), summing to 92 s.", "r²SCAN single point with band energies (1 atom, 12×12×12 k-mesh, bands at 641 k-points): 5 s on 4 vCPUs (AMD EPYC).", "Together these used 6.6 vCPU-minutes."]}}